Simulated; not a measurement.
{"material": "amorphous SiO₂/largely crystalline HfO₂ with an oxide layer of 75% W and 25% Yb", "family": "dipole layers between amorphous silica and largely crystalline hafnia", "design": {"dopant": "W", "codopant": "Yb", "share": 25}, "added_cations_1e14_per_cm2": {"W": 5.44, "Yb": 1.81}, "method": "Learned potentials made this structure. NEP89 quenched the two films, and PET-MAD relaxed them, and then, with every mass set to 25 u, melted the middle of the stack at 5000 K, held it at 3200 K for 4.5 ps, cooled it to 1400 K in 9 ps and then to 100 K, and relaxed it. r²SCAN in VASP at 420 eV (PAW, Γ point, dipole correction) then relaxed it for up to 12 steps, towards 0.12 eV/Å. Atoms tagged 0 stayed where the potentials put them, and those tagged 2 moved as one body. A threshold shift is the vacuum step of a blank, which is the same stack with a layer of HfO₂, less this stack's. The learned potential is poor for open 4f shells, so it melted Lu in place of Yb, and only the DFT relaxation tells the two apart. There Yb is trivalent, with its 4f electrons held in the core, so their levels are left out of the gap. Our DFT code has no PAW file of Eu, Gd or Yb with 4f in the core, so VASP calculated these cells. The undoped ones are our DFT code's.", "check_against_measurements": "This method missed its check: for six elements, differences between mean shifts were 0.32 V off, where 0.25 was allowed and predicting no change gives 0.44. That supports a large change's direction, and not its size. The other quantities are unchecked. No measured shift was compared for W. No measured shift was compared for Yb.", "limits": "There is no silicon channel, gate metal or fixed charge, and the layer was put at the interface by hand. The potentials have no explicit long-range electrostatics. PET-MAD's energies favour large dipoles more than r²SCAN's do, so it probably exaggerates differences between layers. The slab's free faces can set its gap. The melt's height is fixed by an assumed volume for each oxide, which the added thickness mostly repeats.", "note": "This is one small glass. Its step scatters from glass to glass by 0.6 to 1.2 V, depending on the layer, so only the mean of many is a prediction. A state's shares are of its weight inside VASP's PAW spheres, and another division would give other shares.", "zero_of_the_shifts": "The blank only adds HfO₂ to HfO₂, which should shift nothing, yet its vacuum step lies 0.26 ± 0.05 V from that of the stack with no layer, for an unknown cause. So the zero of these shifts is unsure by about that much, and those from the blank were mostly more negative than the measured ones. This layer's mean shift is negative from the blank and positive from the stack with no layer, so the calculation doesn't show which way it moves a threshold.", "threshold_shift_of_all_cells_V": {"mean": -0.183, "standard_error": 0.09, "cells": 126, "mean_from_the_stack_with_no_layer": 0.083}, "r2SCAN": {"vacuum_step_hafnia_less_silica_eV": -0.728, "slab_gap_eV": 2.705, "highest_filled_state_shares": {"O": 0.93, "Si": 0.0, "Hf": 0.06, "Yb": 0.0, "W": 0.0}, "lowest_empty_state_shares": {"O": 0.23, "Si": 0.0, "Hf": 0.06, "Yb": 0.01, "W": 0.7}, "threshold_shift_V": -1.168, "largest_force_left_eV_per_angstrom": 0.236, "dopants": {"W": {"effective_coordination_number": 4.68, "oxygen_bond_angstrom": 1.847, "share_of_its_oxygens_on_Si": 0.22, "share_of_its_oxygens_on_Hf": 0.37}, "Yb": {"effective_coordination_number": 5.62, "oxygen_bond_angstrom": 2.193, "share_of_its_oxygens_on_Si": 0.25, "share_of_its_oxygens_on_Hf": 0.33}}, "Si_O_Si_bridges": 44, "oxygens_on_one_Si": 8, "O_O_bonds": 0}, "structure_from_the_learned_potentials": {"cell_angstrom": [10.5, 10.5, 30.0], "elements": "O O O O Si Si O Si Si Si Si O O Si O O O O Si O O O Si O O O Si Si O Si Si Si Si O O O O Si O O O Si O Si O O O O Si O O O O O O Si Si O Si O O O O O Si O O O O Si O O Hf O O O O O O O O O O O O O O Hf O Hf O Hf O O Hf O O O O O Hf Hf O Hf O O O O O Hf O Hf Hf Hf O Hf O Hf O Hf O O O O O O Hf Hf Hf O Hf O O O Hf Hf Hf O O O O Hf Hf O O O O Yb O O O O O O O O O O Yb O O W O O W W W W W O O O O", "tags": "11100110101111110100100100100100010101110111101110000011010011101010010111211112112221122211221212112121222222211222121212121112221211212112111211111111111111111111111111111", "positions_angstrom": [[1.362, 3.122, 10.235], [7.988, 6.972, 12.789], [7.074, 6.126, 17.33], [1.158, 9.436, 7.105], [10.282, 9.322, 7.912], [6.898, 5.936, 12.202], [2.188, 2.992, 14.697], [3.871, 9.848, 6.42], [9.9, 1.603, 17.307], [7.702, 5.45, 6.371], [3.655, 0.292, 9.261], [4.162, 6.771, 10.621], [1.124, 5.67, 10.887], [9.289, 7.936, 13.117], [4.402, 8.394, 12.638], [8.179, 1.849, 12.362], [6.388, 6.367, 6.172], [9.472, 9.108, 12.006], [8.786, 3.986, 8.764], [4.925, 8.612, 6.25], [10.241, 4.648, 8.906], [4.45, 1.598, 8.741], [5.206, 7.167, 6.932], [0.088, 0.907, 11.197], [5.641, 7.363, 8.498], [8.546, 9.056, 5.332], [4.109, 6.826, 12.233], [4.771, 2.083, 7.228], [7.656, 3.997, 5.636], [1.15, 4.613, 9.657], [1.164, 9.407, 5.494], [3.706, 4.853, 7.828], [9.131, 0.048, 5.734], [4.89, 4.901, 8.971], [3.899, 6.18, 6.892], [8.29, 3.6, 10.219], [9.299, 10.493, 7.364], [7.509, 3.106, 11.525], [6.382, 10.12, 12.12], [5.393, 6.031, 12.809], [9.624, 7.906, 7.451], [9.705, 10.119, 10.77], [2.705, 6.339, 12.831], [7.242, 0.803, 11.459], [4.429, 9.986, 10.432], [0.422, 7.996, 5.085], [2.241, 0.717, 9.866], [6.722, 6.147, 10.592], [5.394, 6.284, 9.666], [3.931, 3.467, 6.996], [6.352, 2.299, 7.096], [4.395, 0.877, 6.184], [0.125, 0.099, 5.028], [2.744, 9.601, 5.235], [9.092, 8.653, 14.579], [1.48, 1.674, 10.913], [9.46, 7.758, 5.815], [8.515, 2.482, 17.429], [7.792, 2.586, 6.442], [8.871, 6.288, 5.595], [7.288, 4.376, 12.478], [6.308, 2.089, 10.969], [8.219, 0.146, 10.352], [8.246, 1.367, 5.452], [4.792, 9.852, 11.975], [8.867, 2.793, 7.653], [2.287, 1.861, 12.292], [2.251, 5.004, 8.526], [7.91, 5.144, 7.976], [1.159, 5.886, 12.499], [3.472, 9.816, 8.007], [10.402, 9.381, 9.513], [1.874, 2.681, 19.45], [0.836, 7.923, 19.925], [1.422, 9.522, 24.969], [0.738, 4.509, 13.234], [0.308, 5.92, 21.132], [2.912, 2.321, 17.754], [8.315, 6.031, 21.296], [6.665, 6.024, 24.972], [0.671, 10.213, 20.75], [8.348, 2.582, 21.317], [1.737, 7.772, 23.152], [9.48, 9.527, 24.92], [9.476, 6.031, 24.927], [5.9, 7.73, 19.286], [3.163, 2.487, 21.203], [5.517, 0.774, 24.541], [4.267, 4.281, 22.959], [8.109, 6.027, 23.45], [5.73, 9.506, 21.131], [4.619, 7.724, 20.869], [4.267, 0.774, 22.954], [6.993, 4.276, 23.156], [7.082, 6.007, 19.551], [6.992, 0.775, 23.156], [1.566, 6.74, 17.776], [4.223, 6.034, 24.917], [2.996, 0.551, 19.432], [8.308, 4.289, 19.356], [5.521, 4.276, 24.544], [7.049, 2.646, 19.082], [6.991, 7.776, 23.159], [4.56, 4.228, 20.77], [1.74, 0.774, 23.152], [9.519, 0.775, 22.966], [9.479, 2.525, 24.921], [6.666, 9.526, 24.972], [1.738, 4.278, 23.147], [2.855, 9.523, 23.436], [4.224, 9.526, 24.909], [9.537, 0.991, 20.789], [4.567, 0.73, 20.841], [0.274, 0.774, 24.547], [9.518, 4.278, 22.967], [5.517, 7.775, 24.545], [5.814, 4.406, 19.108], [0.275, 4.274, 24.548], [5.685, 4.413, 15.544], [0.272, 7.772, 24.55], [8.409, 7.719, 19.321], [1.421, 6.02, 24.97], [0.14, 1.473, 18.751], [1.422, 2.527, 24.963], [5.505, 0.342, 19.039], [1.523, 0.29, 14.497], [7.092, 9.432, 19.472], [2.858, 6.025, 23.439], [8.107, 9.526, 23.448], [4.224, 2.526, 24.908], [9.725, 4.196, 20.816], [6.666, 2.525, 24.968], [8.527, 9.5, 21.227], [0.698, 5.301, 15.898], [8.109, 2.525, 23.447], [9.585, 7.648, 20.906], [2.856, 2.527, 23.434], [3.091, 4.399, 19.446], [5.671, 5.966, 21.092], [9.52, 7.772, 22.966], [0.401, 2.516, 21.035], [1.758, 5.956, 19.709], [4.317, 1.034, 17.486], [4.266, 7.774, 22.956], [1.697, 9.382, 17.907], [0.137, 7.041, 13.004], [4.056, 0.971, 15.398], [7.305, 2.931, 15.748], [2.654, 7.972, 15.44], [3.116, 6.144, 21.289], [5.676, 2.427, 20.693], [3.128, 9.413, 21.308], [4.053, 0.229, 13.088], [5.432, 7.18, 15.181], [9.609, 0.174, 16.586], [4.071, 6.422, 17.348], [7.404, 9.465, 17.308], [6.538, 9.366, 14.844], [4.463, 9.232, 14.9], [3.241, 7.976, 19.317], [8.043, 0.804, 19.435], [8.059, 9.861, 15.68], [4.137, 9.381, 17.041], [0.622, 4.309, 19.232], [0.348, 3.899, 15.036], [2.779, 7.934, 17.195], [1.949, 9.465, 19.763], [5.568, 5.961, 16.411], [2.734, 1.405, 14.086], [0.334, 2.509, 16.311], [9.064, 3.894, 14.872], [7.718, 1.026, 15.068], [5.945, 2.256, 17.357]]}, "structure_after_r2SCAN": {"cell_angstrom": [10.5, 10.5, 30.0], "elements": "O O O O Si Si O Si Si Si Si O O Si O O O O Si O O O Si O O O Si Si O Si Si Si Si O O O O Si O O O Si O Si O O O O Si O O O O O O Si Si O Si O O O O O Si O O O O Si O O Hf O O O O O O O O O O O O O O Hf O Hf O Hf O O Hf O O O O O Hf Hf O Hf O O O O O Hf O Hf Hf Hf O Hf O Hf O Hf O O O O O O Hf Hf Hf O Hf O O O Hf Hf Hf O O O O Hf Hf O O O O Yb O O O O O O O O O O Yb O O W O O W W W W W O O O O", "tags": "11100110101111110100100100100100010101110111101110000011010011101010010111211112112221122211221212112121222222211222121212121112221211212112111211111111111111111111111111111", "positions_angstrom": [[1.308, 3.15, 10.274], [7.985, 6.979, 12.807], [7.158, 6.114, 17.404], [1.158, 9.436, 7.105], [10.282, 9.322, 7.912], [6.889, 5.952, 12.221], [2.235, 3.038, 14.681], [3.871, 9.848, 6.42], [9.966, 1.644, 17.356], [7.702, 5.45, 6.371], [3.616, 0.312, 9.255], [4.166, 6.8, 10.634], [1.117, 5.697, 10.876], [9.286, 7.947, 13.128], [4.381, 8.42, 12.663], [8.18, 1.846, 12.363], [6.388, 6.367, 6.172], [9.434, 9.107, 12.0], [8.786, 3.986, 8.764], [4.925, 8.612, 6.25], [10.235, 4.66, 8.893], [4.45, 1.598, 8.741], [5.206, 7.167, 6.932], [0.119, 0.88, 11.241], [5.641, 7.363, 8.498], [8.546, 9.056, 5.332], [4.101, 6.852, 12.248], [4.771, 2.083, 7.228], [7.656, 3.997, 5.636], [1.139, 4.631, 9.656], [1.164, 9.407, 5.494], [3.706, 4.853, 7.828], [9.131, 0.048, 5.734], [4.883, 4.913, 8.979], [3.899, 6.18, 6.892], [8.295, 3.6, 10.222], [9.299, 10.493, 7.364], [7.516, 3.114, 11.539], [6.383, 10.102, 12.038], [5.383, 6.054, 12.829], [9.624, 7.906, 7.451], [9.709, 10.121, 10.777], [2.696, 6.35, 12.823], [7.246, 0.814, 11.436], [4.32, 10.032, 10.484], [0.422, 7.996, 5.085], [2.186, 0.783, 9.778], [6.71, 6.152, 10.607], [5.389, 6.296, 9.678], [3.931, 3.467, 6.996], [6.352, 2.299, 7.096], [4.395, 0.877, 6.184], [0.125, 0.099, 5.028], [2.744, 9.601, 5.235], [9.118, 8.659, 14.592], [1.48, 1.689, 10.912], [9.46, 7.758, 5.815], [8.578, 2.517, 17.499], [7.792, 2.586, 6.442], [8.871, 6.288, 5.595], [7.282, 4.388, 12.483], [6.302, 2.11, 10.982], [8.244, 0.189, 10.328], [8.246, 1.367, 5.452], [4.781, 9.873, 11.998], [8.867, 2.793, 7.653], [2.368, 1.844, 12.25], [2.251, 5.004, 8.526], [7.91, 5.144, 7.976], [1.152, 5.899, 12.492], [3.472, 9.816, 8.007], [10.4, 9.383, 9.514], [1.935, 2.703, 19.517], [0.909, 7.928, 20.0], [1.497, 9.538, 25.004], [0.737, 4.52, 13.226], [0.361, 5.936, 21.172], [2.994, 2.347, 17.837], [8.38, 6.06, 21.348], [6.739, 6.04, 25.007], [0.72, 10.24, 20.791], [8.411, 2.596, 21.354], [1.811, 7.788, 23.188], [9.554, 9.543, 24.955], [9.551, 6.047, 24.962], [5.962, 7.745, 19.346], [3.236, 2.486, 21.251], [5.592, 0.79, 24.576], [4.341, 4.297, 22.994], [8.183, 6.043, 23.485], [5.797, 9.523, 21.181], [4.684, 7.737, 20.918], [4.341, 0.79, 22.99], [7.067, 4.292, 23.192], [7.144, 6.028, 19.618], [7.066, 0.791, 23.191], [1.639, 6.723, 17.828], [4.297, 6.05, 24.953], [3.051, 0.557, 19.475], [8.372, 4.316, 19.428], [5.595, 4.292, 24.579], [7.127, 2.68, 19.154], [7.065, 7.792, 23.194], [4.631, 4.239, 20.824], [1.814, 0.79, 23.187], [9.594, 0.792, 23.001], [9.553, 2.541, 24.956], [6.74, 9.542, 25.007], [1.812, 4.294, 23.182], [2.929, 9.539, 23.471], [4.298, 9.543, 24.944], [9.592, 1.001, 20.839], [4.632, 0.742, 20.884], [0.349, 0.79, 24.582], [9.593, 4.294, 23.002], [5.591, 7.791, 24.58], [5.886, 4.418, 19.184], [0.349, 4.29, 24.583], [5.715, 4.443, 15.592], [0.347, 7.789, 24.586], [8.463, 7.739, 19.384], [1.496, 6.036, 25.006], [0.207, 1.504, 18.798], [1.496, 2.544, 24.999], [5.534, 0.311, 19.082], [1.462, 0.355, 14.431], [7.144, 9.451, 19.528], [2.932, 6.041, 23.474], [8.181, 9.542, 23.484], [4.299, 2.542, 24.944], [9.793, 4.211, 20.87], [6.74, 2.541, 25.003], [8.597, 9.518, 21.271], [0.694, 5.357, 15.896], [8.184, 2.541, 23.482], [9.644, 7.667, 20.953], [2.93, 2.543, 23.469], [3.149, 4.413, 19.53], [5.729, 5.986, 21.142], [9.594, 7.788, 23.001], [0.455, 2.525, 21.086], [1.813, 5.963, 19.77], [4.37, 1.051, 17.543], [4.341, 7.79, 22.992], [1.722, 9.385, 17.94], [0.13, 7.054, 12.986], [3.997, 0.959, 15.47], [7.342, 2.965, 15.845], [2.72, 7.97, 15.471], [3.18, 6.18, 21.332], [5.732, 2.426, 20.724], [3.19, 9.423, 21.355], [4.143, 0.268, 13.162], [5.603, 7.256, 15.216], [9.678, 0.198, 16.655], [4.15, 6.45, 17.376], [7.469, 9.469, 17.347], [6.583, 9.535, 14.86], [4.534, 9.255, 14.949], [3.31, 7.995, 19.35], [8.083, 0.819, 19.496], [8.141, 9.898, 15.729], [4.2, 9.377, 17.08], [0.692, 4.317, 19.301], [0.369, 3.926, 15.045], [2.828, 7.95, 17.241], [2.007, 9.478, 19.808], [5.657, 6.012, 16.449], [2.745, 1.422, 14.085], [0.389, 2.544, 16.339], [9.078, 3.908, 14.893], [7.867, 1.099, 15.131], [5.994, 2.254, 17.437]]}, "run_times": ["melt and quench of 2 cells with the learned potential PET-MAD, 64 runs (173 atoms): 2,274 to 6,916 s each on 4 vCPUs (AMD EPYC, Intel Xeon).", "r²SCAN relaxation in VASP, 128 runs (173 atoms): 1,358 to 14,206 s each on 16 vCPUs (AMD EPYC, Intel Xeon).", "HSE06 single point in VASP, 4 runs (173 atoms): 2,264 to 3,886 s each on 16 vCPUs (AMD EPYC, Intel Xeon)."]}